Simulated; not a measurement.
{"formula": "BaTh(PO4)2", "space_group": "C2/c", "property": "elastic stiffness", "method": {"name": "r²SCAN, from the stresses under strains of about 1% with the atoms relaxed, at 0 K", "program": "dft", "known_error": "In our tests of r²SCAN on semiconductors and insulators without moments, the bulk modulus was typically 6% from the measured one (167 crystals), and the shear modulus 4%, mostly too high (57)."}, "notes": ["The constants are the independent ones, in Voigt's notation, with x along a and y in the plane of a and b.", "The first three moduli are a polycrystal's, as Hill's means of Reuss's and Voigt's bounds, and they give the sound speeds and the Debye temperature. The hydrostatic bulk modulus is a single crystal's, in the limit of zero pressure. The minimum conductivity is Cahill's estimate of what vibrations alone would carry in the same solid fully disordered, at high temperature, and isn't the crystal's.", "An elastically stable crystal can still have unstable vibrations.", "The values leave out spin–orbit coupling.", "The remaining notes are on the crystal's structure and ground state.", "The gap in r²SCAN is typically 20 to 30% too narrow, by our tests.", "With spin–orbit coupling a gap in r²SCAN is usually too narrow, so it needn't be nearer the real one than the gap without."], "caution": "Some of these results are doubtful; see the notes after them.", "structure": {"cell": {"a": 12.769, "b": 5.453, "c": 9.544, "beta": 101.76}, "sites": [["Ba", "4c", 0.25, 0.25, 0], ["Th", "4e", 0, 0.1774, 0.25], ["P", "8f", 0.0919, 0.2654, 0.6089], ["O", "8f", 0.0267, 0.1905, 0.9116], ["O", "8f", 0.1112, 0.4819, 0.1801], ["O", "8f", 0.1274, 0.2775, 0.4641], ["O", "8f", 0.1537, 0.0603, 0.7034]], "relaxed_in": "r²SCAN", "starting_structure": "a calculated one from the Materials Project"}, "values": {"bulk_modulus_GPa": 75.0, "shear_modulus_GPa": 25.8, "young_modulus_GPa": 69.5, "poisson_ratio": 0.35, "elastically_stable": true, "elastic_constants_GPa": {"C11": 112, "C12": 56.8, "C13": 55.9, "C22": 146, "C23": 52.5, "C33": 96.4, "C44": 52.5, "C55": 20.7, "C66": 15.1, "C15": 8.5, "C25": 0.7, "C35": -9.5, "C46": -11.2}, "density_g_per_cm3": 5.71, "hydrostatic_bulk_modulus_GPa": 73.9, "bulk_modulus_bounds_GPa": [73.9, 76.2], "shear_modulus_bounds_GPa": [21.3, 30.3], "universal_anisotropy_index": 2.1, "bulk_over_shear_modulus": 2.91, "young_moduli_along_x_y_z_GPa": [65.7, 109, 55.1], "linear_compressibilities_along_x_y_z_per_TPa": [4.09, 2.89, 6.55], "longitudinal_sound_speed_km_per_s": 4.38, "transverse_sound_speed_km_per_s": 2.13, "mean_sound_speed_km_per_s": 2.39, "debye_temperature_K": 298, "minimum_lattice_thermal_conductivity_W_per_m_K": 0.84}, "ground_state": {"method": "r²SCAN", "program": "dft", "energy_above_hull_meV_per_atom": 0, "magnetic_order": "none"}, "notes_on_the_results": {"notes": ["The crystal is so anisotropic that its polycrystal's shear modulus, and what follows from that, is only a rough guide."]}, "run_times": {"this_property": ["r²SCAN relaxation in a fixed cell for the elastic constants, 9 runs (24 atoms, 60 k-points): from 14 s to 33 s (both of those: 6 steps) on 16 vCPUs (AMD EPYC), summing to 3.5 min."]}}